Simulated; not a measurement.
{"series": "Core levels of the products of the adsorption of Pt(MeCp)Me3 on the bare (100) faces of group IV", "what_changes": "the crystal", "about": "These values are gathered from the members' own records, and the series may have further members that aren't given here. A pair of members is compared in the methods that have both. The methods disagree on it if two put it in opposite orders, each by more than any stated margin, and it's otherwise too close to tell if one is within that margin. Signs are counted likewise. A percentage is null where the mean size is within the margin. Agreement between methods doesn't show that they're right.", "quantities": [{"quantity": "Pt 4f7/2 binding energy from the clean face's vacuum level, in eV", "methods_and_checks": ["Plane-wave PAW DFT in VASP 6.6.1, as the difference of total energies with and without a core hole, corrected on a surface for the hole's periodic images. Each functional takes the same structure, which r²SCAN+rVV10 in our DFT code relaxed, mostly from a learned potential's proposal. Each element's binding energies are tied to one measured line, so the functionals' agreement on their size shows little, and it's their changes between members that test them. The runs have a frozen core, and on our test molecules r²SCAN's 2p shifts of Al, Si, P and S were on average 6 to 7% larger than all-electron PySCF's, by up to 0.6 eV, and some metals' were off by as large a share or more. A small shift whose initial- and final-state parts nearly cancel can be off by a larger one. A member with unlike atoms of an element gives the sort that its note names. Unless the quantity names an element, that atom can be of another element from one member to the next, as the one that binds comes first. Outside metals each face has its own zero, its vacuum level, so a change of binding energy between faces includes that of their potentials, and spectra wouldn't show it as it stands. Members can differ in their site and coverage, and their own records have the known errors."], "members": [{"member": "bare Si(100), with buckled dimers (p(2×2))", "note": "4f7/2 of Pt in C2H6Pt, bonded to 2 C, and to 2 Si of the surface; its sort is unchecked against measurements", "r²SCAN": 77.82, "HSE06": 77.7, "PBEsol": 77.42}, {"member": "bare Si₀.₅Ge₀.₅(100), with buckled dimers (p(2×2))", "note": "4f7/2 of Pt in C8H13Pt, bonded to 3 C, and to Ge of the surface; its own record has a doubt; its sort is unchecked against measurements. Its energy was slow to settle, probably as electrons drifted into a level that the hole pulls down, so every functional's value may include some or all of that transfer.", "HSE06": 77.81, "PBEsol": 77.42}, {"member": "bare Ge(100), with buckled dimers (p(2×2))", "note": "4f7/2 of Pt in C8H13Pt, bonded to 7 C, and to Ge of the surface; its own record has a doubt; its sort is unchecked against measurements", "r²SCAN": 78.07, "HSE06": 78.0, "PBEsol": 77.69}]}, {"quantity": "shift from free Pt(MeCp)Me3's Pt bonded to 8 C, in eV", "methods_and_checks": ["Plane-wave PAW DFT in VASP 6.6.1, as the difference of total energies with and without a core hole, corrected on a surface for the hole's periodic images. Each functional takes the same structure, which r²SCAN+rVV10 in our DFT code relaxed, mostly from a learned potential's proposal. Each element's binding energies are tied to one measured line, so the functionals' agreement on their size shows little, and it's their changes between members that test them. The runs have a frozen core, and on our test molecules r²SCAN's 2p shifts of Al, Si, P and S were on average 6 to 7% larger than all-electron PySCF's, by up to 0.6 eV, and some metals' were off by as large a share or more. A small shift whose initial- and final-state parts nearly cancel can be off by a larger one. A member with unlike atoms of an element gives the sort that its note names. Unless the quantity names an element, that atom can be of another element from one member to the next, as the one that binds comes first. Outside metals each face has its own zero, its vacuum level, so a change of binding energy between faces includes that of their potentials, and spectra wouldn't show it as it stands. Members can differ in their site and coverage, and their own records have the known errors."], "members": [{"member": "bare Si(100), with buckled dimers (p(2×2))", "note": "4f7/2 of Pt in C2H6Pt, bonded to 2 C, and to 2 Si of the surface; counted from free Pt(MeCp)Me3's Pt bonded to 8 C; its sort is unchecked against measurements", "r²SCAN": -1.17, "HSE06": -1.29, "PBEsol": -1.28}, {"member": "bare Si₀.₅Ge₀.₅(100), with buckled dimers (p(2×2))", "note": "4f7/2 of Pt in C8H13Pt, bonded to 3 C, and to Ge of the surface; counted from free Pt(MeCp)Me3's Pt bonded to 8 C; its own record has a doubt; its sort is unchecked against measurements. Its energy was slow to settle, probably as electrons drifted into a level that the hole pulls down, so every functional's value may include some or all of that transfer.", "HSE06": -1.18, "PBEsol": -1.28}, {"member": "bare Ge(100), with buckled dimers (p(2×2))", "note": "4f7/2 of Pt in C8H13Pt, bonded to 7 C, and to Ge of the surface; counted from free Pt(MeCp)Me3's Pt bonded to 8 C; its own record has a doubt; its sort is unchecked against measurements", "r²SCAN": -0.93, "HSE06": -0.99, "PBEsol": -1.02}]}, {"quantity": "C 1s binding energy from the clean face's vacuum level, in eV", "methods_and_checks": ["Plane-wave PAW DFT in VASP 6.6.1, as the difference of total energies with and without a core hole, corrected on a surface for the hole's periodic images. Each functional takes the same structure, which r²SCAN+rVV10 in our DFT code relaxed, mostly from a learned potential's proposal. Each element's binding energies are tied to one measured line, so the functionals' agreement on their size shows little, and it's their changes between members that test them. The runs have a frozen core, and on our test molecules r²SCAN's 2p shifts of Al, Si, P and S were on average 6 to 7% larger than all-electron PySCF's, by up to 0.6 eV, and some metals' were off by as large a share or more. A small shift whose initial- and final-state parts nearly cancel can be off by a larger one. A member with unlike atoms of an element gives the sort that its note names. Unless the quantity names an element, that atom can be of another element from one member to the next, as the one that binds comes first. Outside metals each face has its own zero, its vacuum level, so a change of binding energy between faces includes that of their potentials, and spectra wouldn't show it as it stands. Members can differ in their site and coverage, and their own records have the known errors."], "members": [{"member": "bare Si(100), with buckled dimers (p(2×2))", "note": "1s of C in CH3, bonded to 3 H, and to Si of the surface; its sort is unchecked against measurements", "r²SCAN": 289.1, "HSE06": 289.09, "PBEsol": 289.06}, {"member": "bare Si₀.₅Ge₀.₅(100), with buckled dimers (p(2×2))", "note": "1s of C in C8H13Pt, bonded to H and 2 C, and to Si of the surface; its own record has a doubt; its sort is unchecked against measurements", "r²SCAN": 289.44, "HSE06": 289.47, "PBEsol": 289.42}, {"member": "bare Ge(100), with buckled dimers (p(2×2))", "note": "1s of C in CH3, bonded to 3 H, and to Ge of the surface; its own record has a doubt; its sort is unchecked against measurements", "r²SCAN": 288.42, "HSE06": 288.39, "PBEsol": 288.44}]}, {"quantity": "shift from free Pt(MeCp)Me3's C bonded to 3 H and Pt, in eV", "methods_and_checks": ["Plane-wave PAW DFT in VASP 6.6.1, as the difference of total energies with and without a core hole, corrected on a surface for the hole's periodic images. Each functional takes the same structure, which r²SCAN+rVV10 in our DFT code relaxed, mostly from a learned potential's proposal. Each element's binding energies are tied to one measured line, so the functionals' agreement on their size shows little, and it's their changes between members that test them. The runs have a frozen core, and on our test molecules r²SCAN's 2p shifts of Al, Si, P and S were on average 6 to 7% larger than all-electron PySCF's, by up to 0.6 eV, and some metals' were off by as large a share or more. A small shift whose initial- and final-state parts nearly cancel can be off by a larger one. A member with unlike atoms of an element gives the sort that its note names. Unless the quantity names an element, that atom can be of another element from one member to the next, as the one that binds comes first. Outside metals each face has its own zero, its vacuum level, so a change of binding energy between faces includes that of their potentials, and spectra wouldn't show it as it stands. Members can differ in their site and coverage, and their own records have the known errors."], "members": [{"member": "bare Si(100), with buckled dimers (p(2×2))", "note": "1s of C in CH3, bonded to 3 H, and to Si of the surface; counted from free Pt(MeCp)Me3's C bonded to 3 H and Pt; its sort is unchecked against measurements", "r²SCAN": -0.18, "HSE06": -0.2, "PBEsol": -0.32}, {"member": "bare Si₀.₅Ge₀.₅(100), with buckled dimers (p(2×2))", "note": "1s of C in CH3, bonded to 3 H, and to Si of the surface; counted from free Pt(MeCp)Me3's C bonded to 3 H and Pt; its own record has a doubt; its sort is unchecked against measurements", "r²SCAN": -0.45, "HSE06": -0.47, "PBEsol": -0.62}, {"member": "bare Ge(100), with buckled dimers (p(2×2))", "note": "1s of C in CH3, bonded to 3 H, and to Ge of the surface; counted from free Pt(MeCp)Me3's C bonded to 3 H and Pt; its own record has a doubt; its sort is unchecked against measurements", "r²SCAN": -0.86, "HSE06": -0.9, "PBEsol": -0.95}], "agreement": {"margin": 0.1, "all methods": {"on_each_member's_sign": {"agree": 3, "disagree": 0}, "on_each_pair's_order": {"agree": 3, "disagree": 0}}, "HSE06 against r²SCAN": {"on_each_member's_sign": {"agree": 3, "disagree": 0}, "on_each_pair's_order": {"agree": 3, "disagree": 0}, "mean_difference": -0.0267, "mean_absolute_difference_as_percent_of_the_mean_size": 5.4, "mean_absolute_difference_in_changes_between_members_as_percent_of_their_mean_size": 2.9}, "PBEsol against r²SCAN": {"on_each_member's_sign": {"agree": 3, "disagree": 0}, "on_each_pair's_order": {"agree": 3, "disagree": 0}, "mean_difference": -0.133, "mean_absolute_difference_as_percent_of_the_mean_size": 26.8, "mean_absolute_difference_in_changes_between_members_as_percent_of_their_mean_size": 11.8}}}, {"quantity": "shift from free Pt(MeCp)Me3's C bonded to 3 C and Pt, in eV", "methods_and_checks": ["Plane-wave PAW DFT in VASP 6.6.1, as the difference of total energies with and without a core hole, corrected on a surface for the hole's periodic images. Each functional takes the same structure, which r²SCAN+rVV10 in our DFT code relaxed, mostly from a learned potential's proposal. Each element's binding energies are tied to one measured line, so the functionals' agreement on their size shows little, and it's their changes between members that test them. The runs have a frozen core, and on our test molecules r²SCAN's 2p shifts of Al, Si, P and S were on average 6 to 7% larger than all-electron PySCF's, by up to 0.6 eV, and some metals' were off by as large a share or more. A small shift whose initial- and final-state parts nearly cancel can be off by a larger one. A member with unlike atoms of an element gives the sort that its note names. Unless the quantity names an element, that atom can be of another element from one member to the next, as the one that binds comes first. Outside metals each face has its own zero, its vacuum level, so a change of binding energy between faces includes that of their potentials, and spectra wouldn't show it as it stands. Members can differ in their site and coverage, and their own records have the known errors."], "members": [{"member": "bare Si(100), with buckled dimers (p(2×2))", "note": "1s of C in C6H7, bonded to 3 C, and to Si of the surface; counted from free Pt(MeCp)Me3's C bonded to 3 C and Pt; its sort is unchecked against measurements", "r²SCAN": -0.69, "HSE06": -0.75, "PBEsol": -0.8}, {"member": "bare Si₀.₅Ge₀.₅(100), with buckled dimers (p(2×2))", "note": "1s of C in C8H13Pt, bonded to 3 C; counted from free Pt(MeCp)Me3's C bonded to 3 C and Pt; its own record has a doubt; its sort is unchecked against measurements. Its energy was slow to settle, probably as electrons drifted into a level that the hole pulls down, so every functional's value may include some or all of that transfer.", "HSE06": -0.84, "PBEsol": -1.09}, {"member": "bare Ge(100), with buckled dimers (p(2×2))", "note": "1s of C in C8H13Pt, bonded to 3 C and Pt; counted from free Pt(MeCp)Me3's C bonded to 3 C and Pt; its own record has a doubt; its sort is unchecked against measurements", "r²SCAN": -0.71, "HSE06": -0.75, "PBEsol": -0.8}]}, {"quantity": "shift from free Pt(MeCp)Me3's C bonded to 3 H and C, in eV", "methods_and_checks": ["Plane-wave PAW DFT in VASP 6.6.1, as the difference of total energies with and without a core hole, corrected on a surface for the hole's periodic images. Each functional takes the same structure, which r²SCAN+rVV10 in our DFT code relaxed, mostly from a learned potential's proposal. Each element's binding energies are tied to one measured line, so the functionals' agreement on their size shows little, and it's their changes between members that test them. The runs have a frozen core, and on our test molecules r²SCAN's 2p shifts of Al, Si, P and S were on average 6 to 7% larger than all-electron PySCF's, by up to 0.6 eV, and some metals' were off by as large a share or more. A small shift whose initial- and final-state parts nearly cancel can be off by a larger one. A member with unlike atoms of an element gives the sort that its note names. Unless the quantity names an element, that atom can be of another element from one member to the next, as the one that binds comes first. Outside metals each face has its own zero, its vacuum level, so a change of binding energy between faces includes that of their potentials, and spectra wouldn't show it as it stands. Members can differ in their site and coverage, and their own records have the known errors."], "members": [{"member": "bare Si(100), with buckled dimers (p(2×2))", "note": "1s of C in C6H7, bonded to 3 H and C; counted from free Pt(MeCp)Me3's C bonded to 3 H and C; its sort is unchecked against measurements", "r²SCAN": -0.7, "HSE06": -0.71, "PBEsol": -0.82}, {"member": "bare Si₀.₅Ge₀.₅(100), with buckled dimers (p(2×2))", "note": "1s of C in C8H13Pt, bonded to 3 H and C; counted from free Pt(MeCp)Me3's C bonded to 3 H and C; its own record has a doubt; its sort is unchecked against measurements", "r²SCAN": -0.52, "HSE06": -0.5, "PBEsol": -0.66}, {"member": "bare Ge(100), with buckled dimers (p(2×2))", "note": "1s of C in C8H13Pt, bonded to 3 H and C; counted from free Pt(MeCp)Me3's C bonded to 3 H and C; its own record has a doubt; its sort is unchecked against measurements", "r²SCAN": -0.45, "HSE06": -0.49, "PBEsol": -0.52}], "agreement": {"margin": 0.1, "all methods": {"on_each_member's_sign": {"agree": 3, "disagree": 0}, "on_each_pair's_order": {"agree": 2, "disagree": 0, "too_close_to_tell": 1}}, "HSE06 against r²SCAN": {"on_each_member's_sign": {"agree": 3, "disagree": 0}, "on_each_pair's_order": {"agree": 2, "disagree": 0, "too_close_to_tell": 1}, "mean_difference": -0.01, "mean_absolute_difference_as_percent_of_the_mean_size": 4.2, "mean_absolute_difference_in_changes_between_members_as_percent_of_their_mean_size": 24.0}, "PBEsol against r²SCAN": {"on_each_member's_sign": {"agree": 3, "disagree": 0}, "on_each_pair's_order": {"agree": 2, "disagree": 0, "too_close_to_tell": 1}, "mean_difference": -0.11, "mean_absolute_difference_as_percent_of_the_mean_size": 19.8, "mean_absolute_difference_in_changes_between_members_as_percent_of_their_mean_size": 28.0}}}, {"quantity": "shift from free Pt(MeCp)Me3's C bonded to H, 2 C and Pt, in eV", "methods_and_checks": ["Plane-wave PAW DFT in VASP 6.6.1, as the difference of total energies with and without a core hole, corrected on a surface for the hole's periodic images. Each functional takes the same structure, which r²SCAN+rVV10 in our DFT code relaxed, mostly from a learned potential's proposal. Each element's binding energies are tied to one measured line, so the functionals' agreement on their size shows little, and it's their changes between members that test them. The runs have a frozen core, and on our test molecules r²SCAN's 2p shifts of Al, Si, P and S were on average 6 to 7% larger than all-electron PySCF's, by up to 0.6 eV, and some metals' were off by as large a share or more. A small shift whose initial- and final-state parts nearly cancel can be off by a larger one. A member with unlike atoms of an element gives the sort that its note names. Unless the quantity names an element, that atom can be of another element from one member to the next, as the one that binds comes first. Outside metals each face has its own zero, its vacuum level, so a change of binding energy between faces includes that of their potentials, and spectra wouldn't show it as it stands. Members can differ in their site and coverage, and their own records have the known errors."], "members": [{"member": "bare Si(100), with buckled dimers (p(2×2))", "note": "1s of C in C6H7, bonded to H and 2 C; counted from free Pt(MeCp)Me3's C bonded to H, 2 C and Pt (the mean of 2 such atoms, at 289.99 eV in r²SCAN); its own record has a doubt; its sort is unchecked against measurements. Its energy was slow to settle, probably as electrons drifted into a level that the hole pulls down, so every functional's value may include some or all of that transfer. Of its like atoms that share a line, only the one with the hole gives the shift. They differ in the gas, so a step to another member can include a change of atom.", "HSE06": -0.65, "PBEsol": -0.77}, {"member": "bare Si₀.₅Ge₀.₅(100), with buckled dimers (p(2×2))", "note": "1s of C in C8H13Pt, bonded to H and 2 C, and to Si of the surface; counted from free Pt(MeCp)Me3's C bonded to H, 2 C and Pt (the mean of 2 such atoms, at 290.23 eV in r²SCAN, which lie from 290.20 to 290.27); its own record has a doubt; its sort is unchecked against measurements", "r²SCAN": -0.79, "HSE06": -0.86, "PBEsol": -0.92}, {"member": "bare Ge(100), with buckled dimers (p(2×2))", "note": "1s of C in C8H13Pt, bonded to H, 2 C and Pt; counted from free Pt(MeCp)Me3's C bonded to H, 2 C and Pt (the mean of 2 such atoms, at 289.99 eV in r²SCAN); its own record has a doubt; its sort is unchecked against measurements. Of its like atoms that share a line, only the one with the hole gives the shift. They differ in the gas, so a step to another member can include a change of atom.", "r²SCAN": -0.61, "HSE06": -0.64, "PBEsol": -0.7}]}, {"quantity": "shift from the substrate's own line, of a surface atom that the species has changed, in eV", "methods_and_checks": ["Plane-wave PAW DFT in VASP 6.6.1, as the difference of total energies with and without a core hole, corrected on a surface for the hole's periodic images. Each functional takes the same structure, which r²SCAN+rVV10 in our DFT code relaxed, mostly from a learned potential's proposal. Each element's binding energies are tied to one measured line, so the functionals' agreement on their size shows little, and it's their changes between members that test them. The runs have a frozen core, and on our test molecules r²SCAN's 2p shifts of Al, Si, P and S were on average 6 to 7% larger than all-electron PySCF's, by up to 0.6 eV, and some metals' were off by as large a share or more. A small shift whose initial- and final-state parts nearly cancel can be off by a larger one. A member with unlike atoms of an element gives the sort that its note names. Unless the quantity names an element, that atom can be of another element from one member to the next, as the one that binds comes first. Outside metals each face has its own zero, its vacuum level, so a change of binding energy between faces includes that of their potentials, and spectra wouldn't show it as it stands. Members can differ in their site and coverage, and their own records have the known errors."], "members": [{"member": "bare Si(100), with buckled dimers (p(2×2))", "note": "2p3/2 of surface Si bonded to 3 Si, and to C of the species; its sort is unchecked against measurements", "r²SCAN": 0.23, "HSE06": 0.24, "PBEsol": 0.19}, {"member": "bare Si₀.₅Ge₀.₅(100), with buckled dimers (p(2×2))", "note": "3d5/2 of surface Ge bonded to 3 Si, and to Pt of the species; its own record has a doubt; its sort is unchecked against measurements", "r²SCAN": 0.51, "PBEsol": 0.44}, {"member": "bare Ge(100), with buckled dimers (p(2×2))", "note": "3d5/2 of surface Ge bonded to 3 Ge, and to C of the species; its own record has a doubt; its sort is unchecked against measurements", "r²SCAN": -0.26, "HSE06": -0.26, "PBEsol": -0.24}]}]}